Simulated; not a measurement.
{"material": "Nb₃Te on Si(001)", "family": "metallic compounds on silicon and germanium", "design": {"semiconductor": "Si", "face": "(001)", "contact": "Nb3Te"}, "name": "Nb₃Te on Si(001)", "semiconductor": "Si", "semiconductor_face": "(001)", "contact": "Nb3Te", "contact_structure": "relaxed from COD 1523365", "contact_space_group": "Pm-3n", "spin": "none, so any magnetic order is left out", "terminating_element": null, "segregated_element": null, "method": "Periodic cells of alternating semiconductor and contact, each with two interfaces and its own orientation of the contact, which takes the strain. The learned potential PET-MAD chose each cell's endings and arrangement. Our DFT code then relaxed all but the semiconductor's middle in r²SCAN (PAW, 480 eV). A barrier joins r²SCAN's Fermi level to the bulk's HSE06 band edges through the electrostatic potential in that middle, with spin–orbit coupling in the valence edge. It and the interface energy are means of the cell's two interfaces. The interface energy is against the bulk semiconductor and the strained contact, whose strain energy is the learned potential's, at the chemical potentials given, which are in the middle of any range that is left free, and against the pure element for any added atoms. That with no reservoir has each cell at the potentials that favour it least, of those that the two crystals allow. A relaxation has settled once its forces are under 0.12 eV/Å and the next step promises under 0.03 eV, or once they are under 0.35 eV/Å and two steps have gained under 0.03 eV.", "check_against_measurements": {"summary": "This method failed its comparison with measurements on such contacts. Against published barriers of 12 compound contacts on Si and Ge, half of them sputtered nitrides and most with one reading, it was 0.30 eV off (root mean square). The difference between two contacts was 0.36 eV off, which is worse than the 0.26 eV of predicting none, and had the right sign in only 7 of 18 pairs that differ by 0.2 eV or more. Three of the nitrides, including the worst miss, had an amorphous layer at the interface, which the calculation lacks, but it fails without them too. SiGe and interface energies are unchecked. So these values are this method's, and aren't known to be a real contact's.", "properties": {}}, "notes": ["with one cell, the barrier is that of the arrangement found, and another search could give a different one", "every interface is clean and at 0 K; the search lets the outer 3 to 4 Å of each crystal mix, which for a reactive metal can take up most or all of the contact, as that may be only 11 Å thick", "the search is short and can miss the lowest arrangement, and the barriers have no image lowering or band bending", "the k-mesh is shifted to leave out the zone's centre, so states at a band's very edge aren't sampled; a negative barrier means that the Fermi level lies in the band, and its size is rough", "VASP supplied the band edges' small steps from the k-mesh to the true extrema, and the spin–orbit shift"], "electron_barrier_eV": 0.48, "hole_barrier_eV": 0.64, "hse06_band_gap_eV": 1.12, "interface_energy_J_per_m2": 0.6, "interface_energy_with_no_reservoir_J_per_m2": 0.64, "values_are": "means over the cells", "cells_without_a_result": 0, "barrier_standard_error_eV": 0.14, "barrier_standard_error_is": "from the 0.14 eV by which such a contact's cells usually scatter", "chemical_potentials_against_the_elements_eV": {"Si": 0.0, "Nb": -0.15, "Te": -0.46}, "cells": [{"contact_face": "(100)", "contact_strains_percent": [3.3, 3.3], "area_angstrom2": 59.2, "formula": "Nb35Si72Te11", "electron_barrier_eV": 0.48, "hole_barrier_eV": 0.64, "interface_energy_J_per_m2": 0.6, "rough_electron_barriers_at_the_semiconductors_upper_and_lower_faces_from_the_field_in_its_middle_eV": [0.56, 0.41], "k_mesh": [4, 4, 1], "largest_force_eV_per_angstrom": 0.027, "relaxation_settled": true, "thickest_mixed_layer_angstrom": 0.0, "contact_atoms": 46, "contact_atoms_over_3.6_angstrom_from_the_semiconductors": 30, "structure_from_the_learned_potential": {"lattice_angstrom": [[7.693, 0.0, 0.0], [0.0, 7.693, 0.0], [-3.705, -0.007, 38.808]], "species": ["Te", "Nb", "Nb", "Te", "Nb", "Nb", "Nb", "Nb", "Nb", "Nb", "Nb", "Nb", "Te", "Nb", "Si", "Si", "Si", "Si", "Si", "Si", "Si", "Si", "Si", "Si", "Si", "Si", "Si", "Si", "Si", "Si", "Si", "Si", "Si", "Si", "Si", "Si", "Si", "Si", "Si", "Si", "Si", "Si", "Si", "Si", "Si", "Si", "Si", "Si", "Si", "Si", "Si", "Si", "Si", "Si", "Si", "Si", "Si", "Si", "Si", "Si", "Si", "Si", "Si", "Si", "Si", "Si", "Si", "Si", "Si", "Si", "Si", "Si", "Si", "Si", "Si", "Si", "Si", "Si", "Si", "Si", "Si", "Si", "Si", "Si", "Si", "Si", "Nb", "Nb", "Te", "Te", "Nb", "Nb", "Nb", "Nb", "Te", "Te", "Nb", "Nb", "Nb", "Nb", "Nb", "Nb", "Nb", "Nb", "Te", "Te", "Nb", "Nb", "Nb", "Nb", "Te", "Te", "Nb", "Nb", "Nb", "Nb", "Nb", "Nb"], "cartesian_positions_angstrom": [[1.932, 0.017, -14.899], [0.96, 2.896, -14.873], [2.896, 4.828, -14.872], [5.777, 3.864, -14.835], [4.831, 6.769, -14.731], [6.72, 0.953, -14.731], [3.902, 1.87, -13.298], [7.648, 5.848, -13.297], [2.806, 6.662, -12.432], [1.045, 1.053, -12.436], [6.865, 2.975, -12.348], [4.681, 4.742, -12.35], [1.927, 3.859, -12.33], [5.774, 0.013, -11.865], [4.874, 2.552, -10.843], [6.668, 5.161, -10.838], [0.587, 6.838, -10.788], [3.264, 0.876, -10.786], [3.944, 6.049, -10.141], [7.616, 1.659, -10.139], [1.909, 5.924, -8.945], [1.953, 1.783, -8.938], [5.795, 1.939, -8.757], [5.755, 5.754, -8.749], [1.922, 3.854, -7.685], [1.926, 7.698, -7.433], [5.772, 7.696, -7.438], [5.77, 3.844, -7.402], [3.79, 3.85, -6.157], [3.85, -0.009, -6.094], [0.057, 3.844, -6.156], [0.0, 0.009, -6.094], [3.846, 5.77, -4.76], [3.846, 1.923, -4.76], [0.0, 5.77, -4.76], [0.0, 1.923, -4.76], [5.77, 1.923, -3.4], [5.77, 5.77, -3.4], [1.923, 1.923, -3.4], [1.923, 5.77, -3.4], [5.77, 3.846, -2.04], [5.77, 7.693, -2.04], [1.923, 3.846, -2.04], [1.923, 7.693, -2.04], [0.0, 0.0, -0.68], [0.0, 3.846, -0.68], [3.846, 0.0, -0.68], [3.846, 3.846, -0.68], [0.0, 1.923, 0.68], [0.0, 5.77, 0.68], [3.846, 1.923, 0.68], [3.846, 5.77, 0.68], [1.923, 5.77, 2.04], [1.923, 1.923, 2.04], [5.77, 5.77, 2.04], [5.77, 1.923, 2.04], [1.923, 7.693, 3.4], [1.923, 3.846, 3.4], [5.77, 7.693, 3.4], [5.77, 3.846, 3.4], [3.846, 3.846, 4.76], [3.846, 0.0, 4.76], [0.0, 3.846, 4.76], [0.0, 0.0, 4.76], [3.857, 5.775, 6.129], [3.829, 1.917, 6.117], [7.676, 5.763, 6.117], [7.704, 1.928, 6.129], [5.757, 1.898, 7.454], [1.911, 5.744, 7.454], [1.93, 1.945, 7.52], [5.776, 5.791, 7.52], [5.755, 3.805, 8.796], [1.909, 7.652, 8.796], [1.973, 3.888, 8.912], [5.818, 0.041, 8.911], [7.661, 3.86, 10.131], [3.814, 0.013, 10.131], [3.931, 3.839, 10.281], [0.084, 7.686, 10.28], [7.383, 5.718, 11.461], [3.534, 1.871, 11.462], [4.947, 5.053, 12.083], [1.1, 1.206, 12.084], [7.024, 2.779, 12.131], [3.177, 6.626, 12.132], [4.98, 2.864, 13.688], [1.135, 6.711, 13.691], [5.953, 0.061, 13.763], [2.106, 3.907, 13.764], [6.904, 4.849, 13.851], [3.056, 1.002, 13.853], [4.035, 5.81, 14.677], [0.188, 1.964, 14.678], [5.885, 3.816, 16.284], [2.039, 7.662, 16.292], [1.095, 4.82, 16.302], [4.938, 0.972, 16.3], [3.023, 2.867, 16.311], [6.873, 6.715, 16.308], [4.002, 5.777, 17.457], [0.155, 1.933, 17.457], [6.888, 4.828, 18.829], [3.034, 0.979, 18.846], [2.067, 3.857, 18.846], [5.913, 0.011, 18.838], [4.94, 2.884, 18.845], [1.1, 6.733, 18.863], [3.987, 5.785, 20.115], [0.155, 1.923, 20.115], [5.918, 3.855, 21.394], [2.071, 0.01, 21.463], [4.941, 0.981, 21.39], [1.102, 4.825, 21.408], [3.041, 2.883, 21.408], [6.893, 6.725, 21.39], [3.978, 5.786, 22.764], [0.165, 1.928, 22.763]]}, "structure_relaxed_in_r2scan": {"lattice_angstrom": [[7.693, 0.0, 0.0], [0.0, 7.693, 0.0], [-3.684, -0.004, 38.805]], "species": ["Te", "Nb", "Nb", "Te", "Nb", "Nb", "Nb", "Nb", "Nb", "Nb", "Nb", "Nb", "Te", "Nb", "Si", "Si", "Si", "Si", "Si", "Si", "Si", "Si", "Si", "Si", "Si", "Si", "Si", "Si", "Si", "Si", "Si", "Si", "Si", "Si", "Si", "Si", "Si", "Si", "Si", "Si", "Si", "Si", "Si", "Si", "Si", "Si", "Si", "Si", "Si", "Si", "Si", "Si", "Si", "Si", "Si", "Si", "Si", "Si", "Si", "Si", "Si", "Si", "Si", "Si", "Si", "Si", "Si", "Si", "Si", "Si", "Si", "Si", "Si", "Si", "Si", "Si", "Si", "Si", "Si", "Si", "Si", "Si", "Si", "Si", "Si", "Si", "Nb", "Nb", "Te", "Te", "Nb", "Nb", "Nb", "Nb", "Te", "Te", "Nb", "Nb", "Nb", "Nb", "Nb", "Nb", "Nb", "Nb", "Te", "Te", "Nb", "Nb", "Nb", "Nb", "Te", "Te", "Nb", "Nb", "Nb", "Nb", "Nb", "Nb"], "cartesian_positions_angstrom": [[1.928, 0.01, -14.929], [0.922, 2.893, -14.895], [2.931, 4.818, -14.897], [5.773, 3.857, -14.856], [4.827, 6.763, -14.756], [6.723, 0.95, -14.766], [3.858, 1.865, -13.306], [7.691, 5.84, -13.306], [2.82, 6.666, -12.468], [1.026, 1.037, -12.469], [6.872, 2.983, -12.358], [4.67, 4.719, -12.358], [1.924, 3.852, -12.391], [5.77, 0.004, -12.04], [4.881, 2.495, -10.864], [6.659, 5.206, -10.864], [0.615, 6.829, -10.79], [3.232, 0.873, -10.79], [3.937, 6.121, -10.152], [7.601, 1.577, -10.153], [1.919, 5.917, -8.941], [1.926, 1.781, -8.941], [5.767, 1.951, -8.764], [5.771, 5.746, -8.764], [1.923, 3.849, -7.682], [1.923, 7.695, -7.422], [5.769, 7.694, -7.462], [5.77, 3.848, -7.398], [3.788, 3.85, -6.153], [3.852, -0.015, -6.098], [0.058, 3.843, -6.153], [-0.007, 0.016, -6.098], [3.846, 5.77, -4.76], [3.846, 1.923, -4.76], [0.0, 5.77, -4.76], [0.0, 1.923, -4.76], [5.77, 1.923, -3.4], [5.77, 5.77, -3.4], [1.923, 1.923, -3.4], [1.923, 5.77, -3.4], [5.77, 3.846, -2.04], [5.77, 7.693, -2.04], [1.923, 3.846, -2.04], [1.923, 7.693, -2.04], [0.0, 0.0, -0.68], [0.0, 3.846, -0.68], [3.846, 0.0, -0.68], [3.846, 3.846, -0.68], [0.0, 1.923, 0.68], [0.0, 5.77, 0.68], [3.846, 1.923, 0.68], [3.846, 5.77, 0.68], [1.923, 5.77, 2.04], [1.923, 1.923, 2.04], [5.77, 5.77, 2.04], [5.77, 1.923, 2.04], [1.923, 7.693, 3.4], [1.923, 3.846, 3.4], [5.77, 7.693, 3.4], [5.77, 3.846, 3.4], [3.846, 3.846, 4.76], [3.846, 0.0, 4.76], [0.0, 3.846, 4.76], [0.0, 0.0, 4.76], [3.853, 5.776, 6.138], [3.816, 1.917, 6.117], [7.663, 5.764, 6.117], [7.7, 1.93, 6.138], [5.74, 1.902, 7.454], [1.893, 5.748, 7.454], [1.926, 1.944, 7.537], [5.773, 5.79, 7.536], [5.74, 3.8, 8.812], [1.893, 7.646, 8.811], [1.965, 3.898, 8.918], [5.811, 0.052, 8.918], [7.654, 3.854, 10.144], [3.807, 0.009, 10.143], [3.912, 3.862, 10.31], [0.065, 7.708, 10.31], [7.356, 5.73, 11.457], [3.509, 1.884, 11.456], [4.964, 5.084, 12.1], [1.119, 1.239, 12.097], [7.062, 2.819, 12.177], [3.216, 6.665, 12.175], [4.984, 2.889, 13.69], [1.133, 6.738, 13.688], [5.985, 0.106, 13.783], [2.14, 3.953, 13.782], [6.915, 4.867, 13.863], [3.07, 1.017, 13.86], [4.08, 5.842, 14.67], [0.236, 1.996, 14.67], [5.911, 3.823, 16.297], [2.068, 7.67, 16.297], [1.125, 4.819, 16.3], [4.971, 0.975, 16.302], [3.048, 2.865, 16.286], [6.894, 6.71, 16.287], [4.017, 5.778, 17.471], [0.182, 1.928, 17.469], [6.905, 4.816, 18.819], [3.054, 0.965, 18.827], [2.087, 3.839, 18.835], [5.935, -0.005, 18.828], [4.976, 2.886, 18.84], [1.135, 6.731, 18.848], [4.021, 5.762, 20.09], [0.154, 1.933, 20.09], [5.938, 3.855, 21.394], [2.094, 0.01, 21.416], [4.968, 0.972, 21.384], [1.134, 4.815, 21.4], [3.048, 2.894, 21.402], [6.908, 6.739, 21.388], [3.971, 5.803, 22.74], [0.208, 1.902, 22.743]]}}], "run_times": ["structure search with the learned potential PET-MAD (118 atoms): 714 s on 16 vCPUs (AMD EPYC).", "r²SCAN relaxation in our DFT code (118 atoms): 115 s on 16 vCPUs (Intel Xeon).", "r²SCAN single point in our DFT code (118 atoms): 419 s on 16 vCPUs (AMD EPYC)."]}